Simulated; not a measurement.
{"formula": "CuMn5Te8", "space_group": "F-43m", "property": "magnetic moments under pressure", "method": {"name": "r²SCAN+rVV10, from cells of slightly less and more volume with the shape and atoms relaxed, at 0 K", "program": "dft", "known_error": "In our tests of r²SCAN on three strongly magnetic metals, the net moment's fall with pressure was within 12% of the measured one in two of them, but three times too small in YFe₂, and in 29 crystals whose d ln m/d ln V was 1 or more, another meta-GGA found no magnetic order in half, and typically differed by a factor of two in the rest."}, "notes": ["The values leave out spin–orbit coupling.", "The remaining notes are on the crystal's structure and ground state.", "r²SCAN+rVV10 can give a metal moments that are too large, or that the real one lacks, and can choose the wrong order.", "r²SCAN's large moments on Mn made several metals' volumes over 5% too large in our tests."], "caution": "The crystal's structure or ground state is in some doubt; see the notes after the results.", "values": {"log_moment_slope_with_log_volume": 0.52, "hydrostatic_bulk_modulus_GPa": 54.8}, "structure": {"cell": {"a": 11.418}, "sites": [["Cu", "4a", 0, 0, 0], ["Mn", "4c", 0.25, 0.25, 0.25], ["Mn", "16e", 0.628, 0.628, 0.628], ["Te", "16e", 0.3836, 0.3836, 0.3836], ["Te", "16e", 0.8703, 0.8703, 0.8703]], "relaxed_in": "r²SCAN+rVV10", "starting_structure": "a calculated one from the Alexandria database"}, "ground_state": {"method": "r²SCAN+rVV10", "program": "dft", "energy_above_hull_meV_per_atom": 27, "magnetic_order": "ferromagnetic"}, "notes_on_the_results": {"notes": ["With 2% less and more volume (steps of 0.02 in ln V), and the shape and atoms relaxed, in the same magnetic order, the pressure changes by +1.15 and −1.05 GPa, which is a bulk modulus of 54.8 GPa.", "The integral of the spin density's size, which is 1.68 μB per atom, changes by −1.05% when squeezed and by +1.04% when stretched, so d ln m/d ln V is 0.52. The net moment doesn't change.", "The remaining notes are on the crystal's structure and ground state.", "The Mn ions lie on a symmetry axis and, by a rough count from the net moment, may have their d level partly filled, and no run started from a Jahn–Teller distortion that alternates from ion to ion. So r²SCAN+rVV10 could have missed a gap that needs such a distortion, or an order of the orbitals or charges."]}, "run_times": {"this_property": ["r²SCAN+rVV10 relaxation in a fixed cell, 3 runs (14 atoms, 6×6×6 k-mesh, spin-polarised): from 22 s (1 step) to 36 s (3 steps) on 16 vCPUs (AMD EPYC), summing to 88 s."]}}